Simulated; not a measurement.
{"material": "amorphous SiO₂/largely crystalline HfO₂ with an oxide layer of 75% Sr and 25% In", "family": "dipole layers between amorphous silica and largely crystalline hafnia", "design": {"dopant": "Sr", "codopant": "In", "share": 25}, "added_cations_1e14_per_cm2": {"In": 1.81, "Sr": 5.44}, "method": "Learned potentials made this structure. NEP89 quenched the two films, and PET-MAD relaxed them, and then, with every mass set to 25 u, melted the middle of the stack at 5000 K, held it at 3200 K for 4.5 ps, cooled it to 1400 K in 9 ps and then to 100 K, and relaxed it. r²SCAN at 500 eV (PAW, Γ point, dipole correction) then relaxed it for up to 12 steps, towards 0.12 eV/Å. Atoms tagged 0 stayed where the potentials put them, and those tagged 2 moved as one body. The undoped stacks' and crystalline oxides' values were calculated beforehand in the DFT code, with the same PAW files. A threshold shift is the vacuum step of a blank, which is the same stack with a layer of HfO₂, less this stack's.", "check_against_measurements": "This method missed its check: for six elements, differences between mean shifts were 0.32 V off, where 0.25 was allowed and predicting no change gives 0.44. That supports a large change's direction, and not its size. The other quantities are unchecked. No measured shift was compared for In. Measured with Sr alone, in other stacks: the most negative of five caps of unknown dose (Kirsch et al., Applied Physics Letters, 2008), whose shifts were 0.25 to 0.6 V in size (Sivasubramani et al., VLSI Symposium 2007).", "limits": "There is no silicon channel, gate metal or fixed charge, and the layer was put at the interface by hand. The potentials have no explicit long-range electrostatics. PET-MAD's energies favour large dipoles more than r²SCAN's do, so it probably exaggerates differences between layers. The slab's free faces can set its gap. The melt's height is fixed by an assumed volume for each oxide, which the added thickness mostly repeats.", "note": "This is one small glass. Its step scatters from glass to glass by 0.6 to 1.2 V, depending on the layer, so only the mean of many is a prediction. A state's shares are as the DFT code divides it among the atoms, and another division would give other shares.", "zero_of_the_shifts": "The blank only adds HfO₂ to HfO₂, which should shift nothing, yet its vacuum step lies 0.26 ± 0.05 V from that of the stack with no layer, for an unknown cause. So the zero of these shifts is unsure by about that much, and those from the blank were mostly more negative than the measured ones.", "threshold_shift_of_all_cells_V": {"mean": -1.067, "standard_error": 0.08, "cells": 127, "mean_from_the_stack_with_no_layer": -0.805}, "r2SCAN": {"vacuum_step_hafnia_less_silica_eV": 0.375, "slab_gap_eV": 3.443, "highest_filled_state_shares": {"O": 0.95, "Si": 0.0, "Hf": 0.05, "In": 0.0, "Sr": 0.0}, "lowest_empty_state_shares": {"O": 0.66, "Si": 0.11, "Hf": 0.04, "In": 0.06, "Sr": 0.14}, "threshold_shift_V": -2.298, "largest_force_left_eV_per_angstrom": 0.068, "dopants": {"In": {"effective_coordination_number": 5.11, "oxygen_bond_angstrom": 2.141, "share_of_its_oxygens_on_Si": 0.0, "share_of_its_oxygens_on_Hf": 0.9}, "Sr": {"effective_coordination_number": 4.93, "oxygen_bond_angstrom": 2.492, "share_of_its_oxygens_on_Si": 0.24, "share_of_its_oxygens_on_Hf": 0.76}}, "Si_O_Si_bridges": 46, "oxygens_on_one_Si": 4, "O_O_bonds": 0}, "structure_from_the_learned_potentials": {"cell_angstrom": [10.5, 10.5, 29.0], "elements": "O O O O O Si O Si O O O O Si O Si O Si O Si O O O O Si O Si Si Si O Si O O O Si O Si Si O Si Si O O Si O O Si O Si O O O O O O O Si Si O O O O Si O O O O O O Si O O Si O O O O Hf O Hf Hf Hf Hf O O O O O O O Hf O O O O O O Hf O Hf Hf O O O O O O Hf O O O O Hf O Hf O O O Hf O Hf O O O O Hf O O O O O Hf Hf Hf O O Hf Hf O O Hf O Hf Hf Hf O O O O In Sr Sr O Sr Sr O O O Sr Sr In O", "tags": "11101000101010011001111111101001000111111101001000110011101000000100001011211122222121222121112122121111212211212121222222112212221211111211211211111111111111111", "positions_angstrom": [[4.386, 1.587, 10.514], [2.398, 7.544, 9.705], [6.005, 5.612, 11.494], [7.817, 4.798, 7.978], [8.747, 5.618, 12.721], [1.522, 1.25, 6.227], [5.402, 3.393, 7.721], [4.64, 0.647, 6.358], [5.978, 10.09, 10.114], [2.52, 8.545, 5.407], [4.204, 4.545, 9.781], [1.077, 5.396, 6.708], [4.671, 0.35, 9.492], [9.558, 6.74, 7.939], [8.636, 4.002, 6.822], [9.698, 0.888, 9.44], [3.306, 7.408, 11.033], [3.071, 0.876, 6.113], [10.462, 2.067, 8.581], [6.016, 10.162, 12.769], [5.034, 10.15, 15.18], [7.334, 6.735, 9.468], [4.053, 1.215, 13.22], [9.981, 5.694, 11.736], [10.118, 1.829, 11.843], [0.962, 8.534, 12.385], [5.443, 0.651, 13.951], [1.106, 8.886, 6.125], [7.085, 8.139, 11.635], [4.436, 5.568, 5.726], [0.708, 10.421, 5.664], [0.637, 3.004, 9.735], [4.964, 9.688, 5.725], [10.241, 6.297, 6.52], [1.336, 2.779, 5.622], [6.826, 9.769, 11.467], [4.537, 4.896, 11.319], [8.259, 0.008, 11.439], [3.775, 2.128, 11.929], [9.761, 0.427, 11.022], [3.384, 5.951, 11.778], [9.489, 5.394, 10.182], [2.011, 4.146, 6.254], [0.302, 9.741, 11.43], [1.316, 8.785, 7.751], [4.153, 4.334, 8.206], [2.196, 2.398, 11.784], [5.995, 3.208, 6.197], [0.04, 7.7, 5.742], [4.352, 5.691, 7.347], [2.62, 8.416, 12.105], [4.411, 3.026, 17.868], [7.597, 3.036, 6.091], [9.241, 5.176, 5.852], [3.24, 10.039, 9.494], [0.749, 2.943, 11.344], [6.35, 7.019, 10.696], [9.753, 3.099, 7.563], [0.308, 7.104, 11.87], [5.626, 4.54, 5.332], [3.855, 8.33, 7.646], [4.02, 8.399, 6.016], [4.667, 7.1, 5.28], [5.421, 1.825, 5.593], [1.115, 1.322, 7.772], [4.843, 7.642, 10.497], [2.792, 3.655, 7.607], [5.012, 0.698, 7.943], [2.661, 8.774, 8.668], [3.067, 4.83, 5.212], [4.518, 3.57, 12.219], [8.626, 5.834, 8.908], [2.076, 3.453, 15.915], [7.51, 2.879, 17.949], [2.199, 2.044, 23.786], [9.244, 6.365, 16.392], [3.79, 9.504, 19.528], [5.613, 8.447, 19.607], [7.449, 8.442, 23.36], [2.197, 5.856, 22.264], [0.448, 8.443, 23.362], [0.449, 3.191, 23.362], [7.449, 6.969, 21.972], [9.124, 0.385, 20.08], [0.448, 9.693, 21.777], [0.075, 0.202, 17.906], [0.449, 1.72, 21.972], [5.7, 7.297, 23.786], [0.449, 4.443, 21.779], [6.518, 9.345, 16.437], [9.196, 9.736, 23.733], [3.929, 5.642, 18.118], [2.122, 8.266, 19.914], [7.626, 8.221, 17.938], [9.197, 2.044, 23.785], [0.084, 3.02, 17.852], [3.949, 8.442, 23.363], [7.447, 1.719, 21.971], [5.748, 1.654, 18.529], [5.698, 5.855, 22.264], [9.547, 3.78, 15.337], [2.219, 5.583, 20.113], [5.722, 5.57, 20.133], [9.17, 8.347, 19.929], [2.198, 7.295, 23.788], [7.395, 5.54, 18.171], [5.697, 0.606, 22.261], [9.198, 7.295, 23.787], [5.83, 0.404, 20.16], [0.38, 8.022, 18.081], [3.946, 4.441, 21.78], [0.456, 9.487, 19.613], [7.448, 9.692, 21.776], [2.158, 6.844, 18.377], [3.946, 9.692, 21.778], [6.557, 4.784, 14.969], [2.196, 9.737, 23.736], [2.198, 0.606, 22.262], [0.449, 6.97, 21.973], [9.198, 0.607, 22.26], [5.698, 2.046, 23.786], [5.698, 4.487, 23.738], [4.353, 0.292, 18.018], [9.144, 5.585, 20.11], [7.448, 3.191, 23.362], [3.948, 1.719, 21.973], [0.45, 5.471, 18.247], [3.948, 6.968, 21.976], [7.446, 4.442, 21.779], [2.195, 4.486, 23.739], [7.435, 4.21, 19.748], [9.198, 5.856, 22.263], [7.436, 9.46, 19.667], [5.751, 3.047, 20.009], [7.347, 0.289, 17.938], [0.616, 4.617, 16.329], [3.982, 4.216, 19.616], [9.198, 4.485, 23.735], [2.151, 0.28, 20.006], [9.188, 1.64, 18.451], [5.699, 9.737, 23.735], [0.522, 4.08, 19.713], [9.178, 6.848, 18.459], [3.948, 3.191, 23.363], [3.411, 8.348, 17.793], [2.252, 3.109, 19.609], [1.93, 6.309, 16.24], [9.195, 3.015, 19.968], [5.658, 6.852, 18.289], [7.394, 6.919, 14.188], [4.228, 4.438, 15.9], [6.442, 1.791, 14.362], [10.096, 8.797, 15.931], [8.048, 3.31, 13.478], [0.884, 8.796, 13.95], [5.608, 7.563, 16.213], [7.874, 9.124, 15.166], [2.246, 1.68, 17.655], [3.259, 8.288, 15.366], [7.944, 4.526, 16.413], [0.456, 4.379, 12.014]]}, "structure_after_r2SCAN": {"cell_angstrom": [10.5, 10.5, 29.0], "elements": "O O O O O Si O Si O O O O Si O Si O Si O Si O O O O Si O Si Si Si O Si O O O Si O Si Si O Si Si O O Si O O Si O Si O O O O O O O Si Si O O O O Si O O O O O O Si O O Si O O O O Hf O Hf Hf Hf Hf O O O O O O O Hf O O O O O O Hf O Hf Hf O O O O O O Hf O O O O Hf O Hf O O O Hf O Hf O O O O Hf O O O O O Hf Hf Hf O O Hf Hf O O Hf O Hf Hf Hf O O O O In Sr Sr O Sr Sr O O O Sr Sr In O", "tags": "11101000101010011001111111101001000111111101001000110011101000000100001011211122222121222121112122121111212211212121222222112212221211111211211211111111111111111", "positions_angstrom": [[4.366, 1.631, 10.445], [2.409, 7.536, 9.691], [6.007, 5.612, 11.45], [7.817, 4.798, 7.978], [8.664, 5.71, 12.635], [1.522, 1.25, 6.227], [5.402, 3.393, 7.721], [4.64, 0.647, 6.358], [5.98, 10.104, 10.065], [2.52, 8.545, 5.407], [4.179, 4.57, 9.77], [1.077, 5.396, 6.708], [4.66, 0.357, 9.483], [9.558, 6.74, 7.939], [8.636, 4.002, 6.822], [9.65, 0.908, 9.409], [3.297, 7.423, 11.036], [3.071, 0.876, 6.113], [10.462, 2.067, 8.581], [5.869, 10.11, 12.675], [4.798, 10.208, 15.052], [7.332, 6.741, 9.444], [3.933, 1.206, 13.102], [9.937, 5.722, 11.716], [10.108, 1.829, 11.811], [0.902, 8.561, 12.308], [5.31, 0.64, 13.834], [1.106, 8.886, 6.125], [7.098, 8.162, 11.587], [4.436, 5.568, 5.726], [0.708, 10.421, 5.664], [0.609, 3.024, 9.719], [4.964, 9.688, 5.725], [10.241, 6.297, 6.52], [1.336, 2.779, 5.622], [6.792, 9.778, 11.442], [4.531, 4.918, 11.306], [8.209, 0.056, 11.437], [3.733, 2.166, 11.852], [9.714, 0.449, 10.994], [3.387, 5.969, 11.785], [9.488, 5.373, 10.158], [2.011, 4.146, 6.254], [0.252, 9.738, 11.316], [1.316, 8.785, 7.751], [4.153, 4.334, 8.206], [2.177, 2.494, 11.716], [5.995, 3.208, 6.197], [0.04, 7.7, 5.742], [4.352, 5.691, 7.347], [2.575, 8.433, 12.079], [4.054, 3.147, 17.629], [7.597, 3.036, 6.091], [9.241, 5.176, 5.852], [3.232, 10.044, 9.485], [0.7, 2.976, 11.334], [6.356, 7.032, 10.68], [9.753, 3.099, 7.563], [0.294, 7.115, 11.808], [5.626, 4.54, 5.332], [3.855, 8.33, 7.646], [4.02, 8.399, 6.016], [4.667, 7.1, 5.28], [5.421, 1.825, 5.593], [1.115, 1.322, 7.772], [4.84, 7.655, 10.507], [2.792, 3.655, 7.607], [5.012, 0.698, 7.943], [2.661, 8.774, 8.668], [3.067, 4.83, 5.212], [4.534, 3.57, 12.167], [8.626, 5.834, 8.908], [1.703, 3.552, 15.663], [7.147, 2.957, 17.708], [1.843, 2.155, 23.547], [8.9, 6.444, 16.137], [3.444, 9.618, 19.305], [5.28, 8.567, 19.336], [7.093, 8.552, 23.12], [1.841, 5.966, 22.025], [0.093, 8.553, 23.123], [0.093, 3.302, 23.122], [7.093, 7.079, 21.732], [8.775, 0.488, 19.836], [0.092, 9.804, 21.538], [-0.29, 0.305, 17.655], [0.093, 1.831, 21.732], [5.344, 7.407, 23.546], [0.093, 4.554, 21.54], [6.279, 9.408, 16.275], [8.841, 9.846, 23.493], [3.581, 5.749, 17.902], [1.78, 8.371, 19.682], [7.326, 8.306, 17.734], [8.842, 2.155, 23.546], [-0.283, 3.135, 17.611], [3.593, 8.552, 23.123], [7.092, 1.83, 21.732], [5.373, 1.754, 18.296], [5.342, 5.966, 22.024], [9.181, 3.846, 15.105], [1.858, 5.689, 19.872], [5.378, 5.679, 19.89], [8.842, 8.437, 19.706], [1.842, 7.406, 23.548], [7.065, 5.628, 17.936], [5.342, 0.717, 22.022], [8.842, 7.405, 23.548], [5.474, 0.509, 19.918], [0.047, 8.129, 17.847], [3.59, 4.552, 21.541], [0.118, 9.59, 19.391], [7.092, 9.803, 21.536], [1.812, 6.942, 18.152], [3.591, 9.802, 21.539], [6.225, 4.843, 14.735], [1.84, 9.847, 23.496], [1.842, 0.717, 22.023], [0.093, 7.08, 21.733], [8.843, 0.717, 22.021], [5.342, 2.156, 23.547], [5.342, 4.598, 23.498], [3.953, 0.424, 17.81], [8.798, 5.68, 19.867], [7.092, 3.302, 23.123], [3.593, 1.83, 21.733], [0.104, 5.581, 18.008], [3.592, 7.078, 21.736], [7.09, 4.553, 21.539], [1.84, 4.597, 23.499], [7.077, 4.305, 19.527], [8.843, 5.966, 22.023], [7.106, 9.56, 19.46], [5.389, 3.15, 19.771], [6.99, 0.379, 17.715], [0.242, 4.706, 16.093], [3.618, 4.312, 19.392], [8.842, 4.595, 23.496], [1.785, 0.389, 19.758], [8.832, 1.744, 18.217], [5.343, 9.848, 23.495], [0.157, 4.194, 19.484], [8.86, 6.941, 18.228], [3.593, 3.301, 23.124], [3.088, 8.44, 17.572], [1.887, 3.224, 19.365], [1.622, 6.378, 16.016], [8.832, 3.11, 19.731], [5.321, 6.934, 18.071], [7.272, 6.967, 14.173], [3.82, 4.609, 15.704], [6.352, 1.751, 14.192], [9.854, 9.034, 15.763], [7.689, 3.442, 13.262], [0.77, 8.891, 13.847], [5.357, 7.619, 15.997], [7.628, 9.248, 14.988], [1.887, 1.788, 17.426], [3.03, 8.345, 15.195], [7.58, 4.548, 16.22], [0.401, 4.407, 12.007]]}, "run_times": ["melt and quench of 2 cells with the learned potential PET-MAD, 64 runs (161 atoms): 3,834 to 8,552 s each on 4 vCPUs (AMD EPYC).", "r²SCAN relaxation, 128 runs (161 atoms): 103 to 1,333 s each on 16 vCPUs (AMD EPYC, Intel Xeon).", "HSE06 single point, 4 runs (161 atoms): 414 to 574 s each on 16 vCPUs (AMD EPYC)."]}